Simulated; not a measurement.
{"formula": "BiOI", "space_group": "P4/nmm", "property": "the optical frequencies, with the atoms that move in each", "method": {"name": "lattice dynamics at Γ, starting from the crystal as relaxed in r²SCAN+D4", "program": "our DFT code", "run_in": "r²SCAN+D4", "as_run": ["Our DFT code calculated the vibrations at Γ from displacements in r²SCAN+D4, for the relaxed crystal."], "in_general": "The harmonic frequencies at the zone centre of the primitive cell are calculated in the ground state's own method and magnetic order, for a metal or an insulator. They leave out the longitudinal shift, anharmonicity and the rest of the zone, so they can't show that a crystal is stable. Against 15 or more crystals' measurements, r²SCAN's and HSE06's highest frequency was typically 2 or 3% off, more if soft. Our DFT code gives the force constants, or VASP the forces on displaced atoms, from which our own scripts take them. The scripts impose the crystal's symmetry and the acoustic sum rule, and find the modes."}, "notes": ["Our DFT code calculated the vibrations at Γ from displacements in r²SCAN+D4, for the relaxed crystal."], "values": {"lowest_optical_vibration_at_Γ_in_cm⁻¹": 42, "highest_vibration_at_Γ_without_the_longitudinal_shift_in_cm⁻¹": 449}, "structure": {"origin_choice": 2, "cell": {"a": 3.994, "c": 9.357}, "sites": [["Bi", "2c", 0.25, 0.25, 0.1303], ["O", "2a", 0.75, 0.25, 0], ["I", "2c", 0.25, 0.25, 0.6721]], "relaxed_in": "r²SCAN+D4", "starting_structure": "a measured one from the Crystallography Open Database"}, "notes_on_the_results": {"notes": ["Optical vibrations at Γ in cm⁻¹, each with the element that has the largest share of its kinetic energy: 42 (×2, 61% I), 54 (×2, 64% I), 64 (×2, 64% Bi), 88 (93% I), 96 (64% I), 155 (93% Bi), 242 (×2, 95% O), 364 (100% O), 400 (×2, 100% O), 449 (95% O). In a polar crystal these are the transverse frequencies.", "Each element's frequency in cm⁻¹, if one of its atoms moved in every primitive cell, all in step, with the other atoms held, as a root mean square over sites and directions: Bi 89, O 355 and I 68. That leaves out the forces between an atom and its own copies, the nearest 4.0 Å away, so an atom that moved alone could be far faster. The root mean square of all the frequencies at Γ, with the three acoustic ones as zero, is 215 cm⁻¹."]}, "run_times": {"this_calculation": ["Our DFT code, r²SCAN+D4 finite-difference Γ-point phonons with their ground state (6 atoms, 100 k-points): 30 s on 4 vCPUs (AMD EPYC)."]}}